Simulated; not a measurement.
{"formula": "RbMgInF6", "space_group": "Imma", "property": "band gap", "method": {"name": "HSE06, without phonons or spin–orbit coupling, but for the values that name the coupling", "program": "dft"}, "notes": ["HSE06's band edges were sought on its k-mesh, at points where the ground state's bands lie at or near their edges, and where its own levels pointed to a narrower gap. So a place that symmetry doesn't fix is usually taken from those bands, and is only rough.", "Coordinates of k are in the reciprocal axes of the conventional cell."], "structure": {"cell": {"a": 7.344, "b": 7.698, "c": 10.596}, "sites": [["Rb", "4e", 0, 0.25, 0.5677], ["Mg", "4c", 0.25, 0.25, 0.25], ["In", "4a", 0, 0, 0], ["F", "4e", 0, 0.25, 0.2996], ["F", "4e", 0, 0.25, 0.9178], ["F", "16j", 0.2104, 0.0666, 0.119]], "relaxed_in": "r²SCAN", "starting_structure": "a calculated one from the Alexandria database"}, "values": {"band_gap_eV": 6.9, "gap_type": "indirect", "valence_top_at": "near k = (0.56, 0, 0)", "conduction_bottom_at": "Γ", "least_direct_gap_eV": 7.01, "least_direct_gap_at": "Γ", "band_gap_with_spin_orbit_eV": 6.9}, "ground_state": {"method": "r²SCAN", "program": "dft", "energy_above_hull_meV_per_atom": 17, "band_gap_eV": 5.54, "magnetic_order": "none"}, "notes_on_the_results": {"notes": ["Spin–orbit coupling doesn't change the gap in r²SCAN on this structure, and so is taken not to change HSE06's."], "on_the_method": {"known_error": "In our tests on 19 halides to which it gave over 6 eV, HSE06 was 2 eV narrower than the measured gap on average."}}, "run_times": {"this_property": ["HSE06 single point with band energies (18 atoms, 16 k-points, bands at 5 k-points): 17 s on 16 vCPUs (Intel Xeon).", "r²SCAN+SOC single point with band energies (18 atoms, 3×3×3 k-mesh, with a search for the band edges over many further k-points): 18 s on 16 vCPUs (Intel Xeon).", "Together these used 9.3 vCPU-minutes.", "Of these, the runs added for a study of the band edges with spin–orbit coupling (methods run: r²SCAN+SOC) used 4.8 vCPU-minutes.", "A calculation may also rest on runs that weren't added for it."]}}